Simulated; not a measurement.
{"formula": "LaNiRhSb2", "space_group": "P4/nmm", "property": "Bader charges", "method": {"name": "r²SCAN, with Bader's analysis of the density", "program": "our DFT code", "known_error": "In our tests on over 100 crystals, our DFT code's and VASP's mean charges of an element differed by 0.01 e in the median, and by about 0.3 e at most, in perchlorates, where our DFT code's match a calculation with all the electrons."}, "notes": ["Sites are numbered by element in the order of the structure's list, and are given only where an element's atoms differ by 0.05 e or more.", "A Bader charge is not an oxidation state: in a salt it's usually smaller, and in an alloy it also counts how the atoms share the space.", "Our own script averages the atoms' charges, and gives any maximum of the density on a bond between two like atoms of a non-metal or metalloid to those atoms.", "Electrons between the atoms, as in an electride, count as an atom's unless the density has a maximum there.", "The values leave out spin–orbit coupling.", "The remaining notes are on the crystal's structure and ground state.", "The magnetic orders were compared without spin–orbit coupling, which is strong on Rh, and can change which is lowest."], "caution": "The crystal's structure or ground state is in some doubt; see the notes after the results.", "structure": {"origin_choice": 2, "cell": {"a": 4.524, "c": 10.209}, "sites": [["La", "2c", 0.25, 0.25, 0.2466], ["Ni", "2c", 0.25, 0.25, 0.6162], ["Rh", "2a", 0.75, 0.25, 0], ["Sb", "2b", 0.75, 0.25, 0.5], ["Sb", "2c", 0.25, 0.25, 0.8622]], "relaxed_in": "r²SCAN", "starting_structure": "a calculated one from the Open Quantum Materials Database"}, "values": {"mean_charges_e": {"La": 1.56, "Ni": -0.46, "Rh": -0.69, "Sb": -0.2}, "charges_of_unlike_sites_e": {"Sb1": -0.24, "Sb2": -0.17}, "mean_basin_volumes_Å3": {"La": 22.1, "Ni": 15.3, "Rh": 20.3, "Sb": 23.4}}, "ground_state": {"method": "r²SCAN", "program": "our DFT code", "energy_above_hull_meV_per_atom": 0, "magnetic_order": "antiferromagnetic", "kind_of_order_is_decided_in_this_method": false}, "notes_on_the_results": {"notes": ["The remaining notes are on the crystal's structure and ground state.", "The magnetic order is undecided, since the lowest states are too close to rank with confidence. DFT often gives a metal weak moments that the real one lacks, so this one's may not be real."]}, "run_times": {"this_property": ["Our DFT code, r²SCAN single point with Bader charges (20 atoms, 256 k-points, spin-polarised): 61 s on 16 vCPUs (AMD EPYC)."]}}